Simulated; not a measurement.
{"formula": "Ni2Si", "space_group": "Pnma", "property": "relaxed structure and ground state", "method": {"name": "PBE+D3", "program": "dft", "in_general": "The crystal is relaxed with density functional theory in a plane-wave PAW code, using PBE+D3, with spin. That is PBE, a GGA functional, with the D3(BJ) correction for dispersion forces. DFT starts from a learned potential's guess (PET-MAD or PET-OMat) where that lies near the starting structure, and from the starting structure too where the guess goes far. A few collinear magnetic orders are tried wherever a moment survives, and the relaxation keeps the starting symmetry unless such an order lowers it. All this is at 0 K, for perfectly ordered crystals, without zero-point energy, spin–orbit coupling or a Hubbard U."}, "values": {"volume_Å3_per_atom": 10.63, "density_g_per_cm3": 7.57, "formation_energy_eV_per_atom": -0.63, "band_gap_eV": 0.0, "magnetic_order": "none"}, "structure": {"cell": {"a": 4.918, "b": 3.701, "c": 7.008}, "sites": [["Ni", "4c", 0.0422, 0.25, 0.2073], ["Ni", "4c", 0.1713, 0.25, 0.5604], ["Si", "4c", 0.2081, 0.25, 0.8867]], "relaxed_in": "PBE+D3", "starting_structure": "a measured one from the Crystallography Open Database", "before_relaxation": {"space_group": "Pnma", "cell": {"a": 4.99, "b": 3.72, "c": 7.06}, "sites": [["Ni", "4c", 0.042, 0.25, 0.203], ["Ni", "4c", 0.175, 0.25, 0.563], ["Si", "4c", 0.237, 0.25, 0.886]]}}, "measured": ["Measured at an unlisted temperature: a = 4.990 Å, b = 3.720 Å and c = 7.060 Å (Toman, Acta Crystallographica 5, 329, 1952; COD 2310985). The relaxed volume is 2.7% smaller. In the measured cell, the relaxed fractional coordinates put every atom within 0.15 Å of its measured place."], "notes_on_the_results": {"notes": ["Relaxed Ni₂Si: space group Pnma, 12 atoms in the primitive cell, 10.63 Å³ per atom, 7.57 g/cm³", "Neighbours: Ni1 has 5 Si (2 at 2.32, 1 at 2.39 and 2 at 2.55 Å) and 8 Ni at 2.53 to 2.68 Å. Ni2 has 5 Si (3 at 2.29, 1 at 2.31 and 1 at 2.67 Å) and 8 Ni at 2.54 to 2.68 Å. Si has 10 Ni at 2.29 to 2.67 Å. The shortest Si–Si distance is 3.12 Å.", "Formation energy: −0.630 eV per atom, from ferromagnetic fcc Ni (space group Fm-3m) and Si (space group Fd-3m).", "Magnetism: no moments. No lower state came from starting with parallel spins.", "Band gap (PBE+D3): none, so it is a metal. The density of states at the Fermi level, averaged over about 0.1 eV, is 0.50 per eV per atom."]}, "run_times": {"this_calculation": ["PBE+D3 single point, 5 runs (12 atoms): from 5 s (240 k-points, light settings) to 67 s (240 k-points, spin-polarised, light settings) on 4 vCPUs, summing to 1.8 min.", "PBE+D3 relaxation (12 atoms, 288 k-points, 6 steps): 29 s on 16 vCPUs (Intel Xeon).", "PBE+D3 single point with band energies (12 atoms, 336 k-points, bands at 310 k-points): 7 s on 16 vCPUs (AMD EPYC).", "s-dftd3, D3 dispersion energies at several volumes (12 atoms): 1 s on 4 vCPUs (AMD EPYC).", "Together these used 17 vCPU-minutes."]}}